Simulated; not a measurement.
{"formula": "Co2FeSi", "space_group": "P4/mmm", "property": "plasma frequency and Fermi velocity", "method": {"name": "r²SCAN", "program": "The DFT code and BoltzTraP2 26.3.1", "known_error": "In our tests on 28 metals, its plasma frequencies missed the measured ones by 13% in the median and were mostly too high, most of all in the magnets Fe and FeSn, at 1.7 and 2.6 times the measured."}, "notes": ["BoltzTraP2 interpolated the bands from 405 irreducible k-points. The sums over the Fermi surface are at 300 K, without spin–orbit coupling. The plasma frequency is Drude's, unscreened. All electrons are taken to have one mean free path λ, which isn't calculated. Correlations that make electrons heavier are left out.", "These are the figures of the magnetic order that is given, and can change much with that order.", "The remaining notes are on the crystal's structure and ground state.", "r²SCAN puts the magnetic metals Cr, Fe and Co too low in energy beside many of their compounds, so one that has been made can seem unstable, most of all where that element is among its competing phases.", "r²SCAN can give a metal moments that are too large, or that the real one lacks, and can choose the wrong order."], "values": {"plasma_frequency_eV": 5.63, "rms_fermi_velocity_1e5_m_per_s": 5.86, "resistivity_times_mean_free_path_1e-16_ohm_m2": 11.3, "lowest_plasma_frequency_eV": 5.53, "highest_plasma_frequency_eV": 5.68, "resistivity_times_mean_free_path_along_best_axis_1e-16_ohm_m2": 10.8, "resistivity_times_mean_free_path_along_worst_axis_1e-16_ohm_m2": 12.6, "spin_polarisation_of_current_percent": 81}, "structure": {"cell": {"a": 2.823, "c": 5.518}, "sites": [["Co", "2g", 0, 0, 0.2575], ["Fe", "1c", 0.5, 0.5, 0], ["Si", "1d", 0.5, 0.5, 0.5]], "relaxed_in": "r²SCAN", "starting_structure": "a calculated one from the Alexandria database"}, "ground_state": {"method": "r²SCAN", "program": "dft", "energy_above_hull_meV_per_atom": 114, "magnetic_order": "ferromagnetic"}, "notes_on_the_results": {"notes": ["The plasma frequency is 5.68 eV in the ab plane and 5.53 along c, with a root mean square of 5.63.", "The resistivity times λ is 10.8 × 10⁻¹⁶ Ω m² in the ab plane and 12.6 along c, with a harmonic mean of 11.3.", "The mean plasma frequency is 5.36 eV for the majority spin and 1.72 eV for the minority spin, which add in squares. In these sums the two spins have 0.15 and 0.23 states per eV and atom, with root-mean-square velocities of 8.85 and 2.31 × 10⁵ m/s. With one relaxation time, the current's spin polarisation is 81%, in favour of the majority spin.", "The remaining notes are on the crystal's structure and ground state.", "The crystal lies 114 meV per atom above another structure of this formula, one from the Materials Project in space group Fm-3m."]}, "run_times": {"this_property": ["r²SCAN single point with band energies (4 atoms, 4,624 k-points, bands at 160 k-points, spin-polarised): 22 s on 4 vCPUs (AMD EPYC).", "r²SCAN single point with band energies, 2 runs (4 atoms, 4,624 k-points, spin-polarised): 10 s (bands at 320 k-points) and 13 s (bands at 405 k-points) on 16 vCPUs (AMD EPYC).", "BoltzTraP2, band interpolation and Boltzmann transport, 2 runs (4 atoms): 13 s (10 bands, 160 irreducible k-points) and 13 s (9 bands, 405 irreducible k-points) on 4 vCPUs (AMD EPYC).", "Together these used 9.3 vCPU-minutes."]}}